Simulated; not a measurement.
{"formula": "KCdPaCl6", "space_group": "P-31c", "property": "magnetic ground state among collinear orders", "method": {"name": "r²SCAN+rVV10", "program": "dft", "known_error": "On compounds of Ce, Yb and the actinides in our tests, it told rightly whether a magnet has a net moment or is an antiferromagnet in 29 of 41, and gave moments to 30 of 43 that have no magnetic order. Its competing phases and elements may have used any of our builds. Put on one zero, their energies agreed within 0.13 meV per atom in nine of ten, but about one magnetic run in fifty ended in another state."}, "notes": ["The moments are spins alone, and a site's is that within a sphere whose radius is about 0.4 of its atom's shortest bond.", "The values with spin–orbit coupling rest on a further run, with no atom moved and the spins started along c. All the others leave it out.", "Few compounds of Pa have been made, so a missing competing phase is likelier than usual.", "A partly filled 5f shell has several states in r²SCAN, and a calculation can end in one that is up to 0.1 eV per atom above the lowest, with another gap and another ranking of the magnetic orders.", "The moments on protactinium are the spins alone, without the orbital moment, which opposes the spin and is usually as large or larger. The real moments on protactinium, and their order, may be quite different, or they may vanish.", "The fillings of the 5f orbitals in these states weren't compared, so some of the difference between them may not be a coupling of the spins.", "r²SCAN puts the filled 5f levels of protactinium too high and the empty ones too low, so the real gap may be much wider than r²SCAN's, as it was by 1.5 to 2 eV in our tests of three dioxides."], "caution": "Some of these results are doubtful; see the notes after them.", "structure": {"cell": {"a": 7.436, "c": 11.594}, "sites": [["K", "2c", "1/3", "2/3", 0.25], ["Cd", "2b", 0, 0, 0], ["Pa", "2d", "2/3", "1/3", 0.25], ["Cl", "12i", 0.0443, 0.3637, 0.6207]], "relaxed_in": "r²SCAN+rVV10", "starting_structure": "a calculated one from the Alexandria database"}, "values": {"magnetic_order": "ferromagnetic", "kind_of_order_is_decided_in_this_method": true, "net_moment_μB_per_formula_unit": 2.0, "magnetisation_T": 0.084, "site_moments_μB": {"Cd": 0.34, "Pa": 1.05}, "with_spin_orbit": {"sizes_of_spin_moments_μB": {"Cd": 0.34, "Pa": 0.98}, "net_spin_moment_μB_per_formula_unit": 1.93}, "without_it_on_the_same_k_points": {"sizes_of_spin_moments_μB": {"Cd": 0.34, "Pa": 1.05}, "net_spin_moment_μB_per_formula_unit": 2.0}, "list_of_orders": [{"order": "parallel spins", "energy_meV_per_magnetic_atom": 0}, {"order": "spins opposed in 1/3 of the Cd–Pa pairs at 5.18 Å and 2/3 of the Pa–Pa pairs at 7.21 Å", "energy_meV_per_magnetic_atom": 26}, {"order": "spins opposed in half of the Cd–Pa pairs at 5.18 Å and all of the Pa–Pa pairs at 7.21 Å", "energy_meV_per_magnetic_atom": 40}, {"order": "Cd opposed to Pa (spins opposed in all of the Cd–Pa pairs at 5.18 Å and none of the Pa–Pa pairs at 7.21 Å) (0.8 μB on Pa)", "energy_meV_per_magnetic_atom": 82}]}, "ground_state": {"method": "r²SCAN+rVV10", "program": "dft", "energy_above_hull_meV_per_atom": 157}, "notes_on_the_results": {"notes": ["By their coarse meshes of k-points, the list's energies can be several meV off.", "The crystal's relaxation moved far from the starting structure.", "This is the lowest state found from eight collinear starts. The list's distances and energies, per Pa, are from rougher runs with fewer k-points, on the structure relaxed from parallel spins. With the two compared states relaxed and with the full k-points, the best other state lies 24 meV per Pa higher. The list leaves out further states, from +85 up."]}}